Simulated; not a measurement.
{"formula": "Rb2CdP2O7", "space_group": "P2_1/c", "property": "band gap", "method": {"name": "HSE06, without phonons or spin–orbit coupling, but for the values that name the coupling", "program": "dft", "known_error": "In our tests on crystals other than halides to which it gave 4 to 6 eV, HSE06 missed 14 measured band gaps by 0.4 eV on average, nearly always too narrow, and 28 edges of absorption by as much, either way."}, "notes": ["Coordinates of k are in the reciprocal axes of the conventional cell."], "structure": {"cell": {"a": 5.391, "b": 9.946, "c": 15.614, "beta": 92.59}, "sites": [["Rb", "4e", 0.2152, 0.1553, 0.0749], ["Rb", "4e", 0.2373, 0.0204, 0.389], ["Cd", "4e", 0.2397, 0.1142, 0.8126], ["P", "4e", 0.2607, 0.7249, 0.2733], ["P", "4e", 0.2549, 0.7451, 0.5873], ["O", "4e", 0.016, 0.7037, 0.7876], ["O", "4e", 0.0893, 0.6232, 0.6001], ["O", "4e", 0.162, 0.659, 0.0189], ["O", "4e", 0.2439, 0.6646, 0.1764], ["O", "4e", 0.294, 0.6017, 0.3303], ["O", "4e", 0.4798, 0.6795, 0.782], ["O", "4e", 0.4712, 0.2082, 0.9188]], "relaxed_in": "r²SCAN", "starting_structure": "a calculated one from the Materials Project"}, "values": {"band_gap_eV": 5.37, "gap_type": "indirect", "valence_top_at": "zone-boundary point k = (0.5, 0, 0)", "conduction_bottom_at": "Γ", "least_direct_gap_eV": 5.5, "least_direct_gap_at": "Γ", "band_gap_with_spin_orbit_eV": 5.37}, "ground_state": {"method": "r²SCAN", "program": "dft", "energy_above_hull_meV_per_atom": 0, "band_gap_eV": 4.22, "magnetic_order": "none"}, "notes_on_the_results": {"notes": ["Spin–orbit coupling doesn't change the gap in r²SCAN on this structure, and so is taken not to change HSE06's."]}, "run_times": {"this_property": ["HSE06 single point with band energies (48 atoms, 6 k-points, bands at 6 k-points): 57 s on 32 vCPUs (AMD EPYC).", "r²SCAN+SOC single point with band energies (48 atoms, 16 k-points, with a search for the band edges over many further k-points): 49 s on 16 vCPUs (AMD EPYC).", "Together these used 43 vCPU-minutes.", "Of these, the runs added for a study of the band edges with spin–orbit coupling (methods run: r²SCAN+SOC) used 13 vCPU-minutes.", "A calculation may also rest on runs that weren't added for it."]}}